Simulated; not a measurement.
{"formula": "C8H11N3O4", "space_group": "P2_1", "property": "Bader charges", "method": {"name": "r²SCAN+rVV10, with Bader's analysis of the density", "program": "our DFT code", "known_error": "In our tests on over 100 crystals, our DFT code's and VASP's mean charges of an element differed by 0.01 e in the median, and by about 0.3 e at most, in perchlorates, where our DFT code's match a calculation with all the electrons."}, "notes": ["Sites are numbered by element in the order of the structure's list, and are given only where an element's atoms differ by 0.05 e or more.", "A Bader charge is not an oxidation state: in a salt it's usually smaller, and in an alloy it also counts how the atoms share the space.", "Our own script averages the atoms' charges, and gives any maximum of the density on a bond between two like atoms of a non-metal or metalloid to those atoms.", "The remaining notes are on the crystal's structure and ground state.", "In a crystal of molecules, the gap in r²SCAN+rVV10 was typically 35 to 45% narrower than by G₀W₀ in our tests."], "structure": {"cell": {"a": 8.323, "b": 5.181, "c": 10.427, "beta": 102.2}, "sites": [["C", "2a", 0.1182, 0, 0.1978], ["C", "2a", 0.1443, 0.0314, 0.6394], ["C", "2a", 0.216, 0.8011, 0.1423], ["C", "2a", 0.2205, 0.1957, 0.8539], ["C", "2a", 0.2391, 0.2139, 0.5954], ["C", "2a", 0.3057, 0.5961, 0.2347], ["C", "2a", 0.322, 0.3798, 0.8176], ["C", "2a", 0.3321, 0.392, 0.6824], ["H", "2a", 0.0643, 0.8874, 0.7996], ["H", "2a", 0.0717, 0.8891, 0.5765], ["H", "2a", 0.1334, 0.7062, 0.06], ["H", "2a", 0.1823, 0.8097, 0.3538], ["H", "2a", 0.2014, 0.1833, 0.9533], ["H", "2a", 0.2437, 0.2214, 0.4926], ["H", "2a", 0.308, 0.9026, 0.0999], ["H", "2a", 0.3965, 0.5317, 1.0019], ["H", "2a", 0.4183, 0.5796, 0.5412], ["H", "2a", 0.4511, 0.7113, 0.8796], ["H", "2a", 0.493, 0.7049, 0.698], ["O", "2a", 0.048, 0.1763, 0.1288], ["O", "2a", 0.1109, 0.9765, 0.321], ["O", "2a", 0.2852, 0.5908, 0.3521], ["O", "2a", 0.3949, 0.4443, 0.188], ["N", "2a", 0.1372, 0.0245, 0.7666], ["N", "2a", 0.4168, 0.5377, 0.909], ["N", "2a", 0.429, 0.5646, 0.6396]], "relaxed_in": "r²SCAN+rVV10", "starting_structure": "a measured one from the Crystallography Open Database"}, "values": {"mean_charges_e": {"C": 0.67, "H": 0.33, "O": -1.27, "N": -1.33}, "charges_of_unlike_sites_e": {"C1": 1.68, "C2": 0.48, "C3": -0.09, "C4": 0.47, "C5": 0.01, "C6": 1.74, "C7": 0.52, "C8": 0.56, "H1": 0.54, "H2": 0.11, "H3": 0.13, "H4": 0.64, "H5": 0.12, "H6": 0.12, "H7": 0.1, "H8": 0.47, "H9": 0.47, "H10": 0.46, "H11": 0.51, "O1": -1.27, "O2": -1.24, "O3": -1.27, "O4": -1.29, "N1": -1.39, "N2": -1.28, "N3": -1.32}, "mean_basin_volumes_Å3": {"C": 8.2, "H": 3.9, "O": 16.4, "N": 15.2}}, "ground_state": {"method": "r²SCAN+rVV10", "program": "our DFT code", "energy_above_hull_meV_per_atom": 138, "magnetic_order": "none"}, "notes_on_the_results": {"notes": ["The remaining notes are on the crystal's structure and ground state.", "Its volume ends 6% smaller than in the measured structure from which it began. The calculation leaves out thermal and zero-point expansion."]}, "run_times": {"this_property": ["Our DFT code, r²SCAN+rVV10 single point with Bader charges (52 atoms, 96 k-points): 38 s on 16 vCPUs (AMD EPYC)."]}}